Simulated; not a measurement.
{"formula": "CuAlSeS", "space_group": "I2_12_12_1", "property": "point defect", "of": {"defect": "Yb on Cu's site"}, "method": {"name": "r²SCAN supercell at one k-point, searched from several starting structures in PBEsol, corrected for its size, and set against HSE06's band edges", "program": "VASP 6.6.1, with our DFT code for the band edges and the permittivity, and pydefect 0.10.1 for the correction", "known_error": "Levels of a 4f shell weren't checked against measurement, but in r²SCAN Eu's lay 1.1 and 2.9 eV nearer the valence band, in two crystals, than an empirical model of spectra puts them; formation energies were 0.5 eV off for Schottky and Frenkel pairs, nearly all in halides, and a like calculation of neutral oxygen vacancies was 0.8 eV off."}, "notes": ["Charges from +2 to −1 were calculated, in a supercell of 48 atoms whose images lie 10.2 Å apart. There, at one mean-value k-point, away from Γ, VASP relaxed 13 defect structures with PBEsol, and then, with r²SCAN, the best at each charge that the defect held. A relaxation stops, often at its first step in the second functional, once it is predicted to gain under 4 meV more in the first or 8 meV in the second, and that gain is counted. One that runs out of steps may have up to 50 meV left. The size correction (after Kumagai and Oba) uses a static permittivity of 8.3 to 8.6 by axis.", "The remaining notes are on the crystal's structure and ground state.", "r²SCAN puts Cu's and Ag's filled d levels too high, so such a compound's gap is typically 0.6 to 1.1 eV too narrow, and can close."], "caution": "Some of these results are doubtful; see the notes after them.", "values": {"host_band_gap_eV": 2.62, "stable_charges": [1, -1], "further_charges_may_be_stable": true, "transition_levels": [{"charges": "+1/-1", "above_valence_band_eV": 2.32, "below_conduction_band_eV": 0.3}], "formation_energy_with_fermi_level_at_valence_band_top_eV": {"+1": 0.47, "0": 2.82, "-1": 5.12}, "formation_energy_with_fermi_level_in_mid_gap_eV": 1.79, "growth_for_these_energies": {"favours_the_defect": "most", "chemical_potentials_from_elements_at_0_K_eV": {"Yb": -3.54, "Cu": 0.0}, "in_equilibrium_with": ["the phases into which the crystal would decompose, in its place", "elemental Cu", "solid CuAlSe₂ from the Materials Project", "solid YbSe from the Materials Project", "solid CuAl₅Se₈ (structure by analogy)"]}, "capture_of_a_carrier": {"charge_before": -1, "captures": "hole", "zero_phonon_line_eV": 2.3, "relaxation_energy_eV": 0.54, "mean_phonon_energy_meV": 27, "huang_rhys_factor": null, "classical_barrier_to_nonradiative_capture_eV": 1.43, "emission_peak_if_radiative_eV": 1.76, "emission_width_at_300_K_eV": 0.41}}, "structure": {"cell": {"a": 5.447, "b": 5.436, "c": 10.765}, "sites": [["Cu", "4c", 0, 0.25, 0.1395], ["Al", "4c", 0, 0.25, 0.6297], ["Se", "4b", 0.25, 0.4978, 0], ["S", "4a", 0.2614, 0, 0.25]], "relaxed_in": "r²SCAN", "starting_structure": "a calculated one from the Materials Project"}, "ground_state": {"method": "r²SCAN", "program": "our DFT code", "energy_above_hull_meV_per_atom": 9, "magnetic_order": "none"}, "notes_on_the_results": {"notes": ["Aligned by the mean electrostatic potential, HSE06's valence-band top lies 0.76 eV below r²SCAN's, and its conduction-band bottom 0.04 eV above r²SCAN's, whose gap is 1.83 eV with the supercell's settings. Unless it is said below, a deep level stays put while those edges move, so its depth changes by that edge's shift.", "The level (+1/−1) takes more than one electron at once, but there the charge 0 lies 0.02 eV higher, so near that a negative U isn't shown.", "At a charge of +1, it has 2 S at 2.60 to 2.64 Å and 2 Se at 2.71 Å, where Cu had 2 S at 2.30 Å and 2 Se at 2.43 Å. At a charge of −1, it has 2 S at 2.60 Å, 2 Se at 2.74 to 2.84 Å and 2 Al at 3.02 to 3.12 Å, where Cu had 2 S at 2.30 Å and 2 Se at 2.43 Å, and lies 0.5 Å off the site.", "These energies put the crystal 9 meV per atom above its competing phases of other formulas, which is within the functional's error, so it is taken as level with them, which narrows the chemical potentials' range or fixes them.", "At a charge of −1 the defect can capture a hole from the valence-band top, which frees 2.30 eV. The atoms then move, by 12.4 amu^½ Å in mass-weighted distance, and give 0.54 eV to phonons, so the emission peaks at 1.76 eV. Of that relaxation, 0.07 eV is the correction for the cell's size, mostly for the ions' polarisation beyond it. The motion and its forces are only those within the cell. By the forces that set off that motion, the phonons' mean energy is 27 meV, and so the Huang–Rhys factor is 20. That makes the band 0.29 eV wide at half its height in the cold, and 0.41 eV at 300 K. The two states' parabolas cross 1.4 eV up, which is the classical barrier to capture without light. Any error in HSE06's gap passes into these energies. This capture is at the level (0/−1), 2.30 eV above the valence-band top and 0.32 eV below the conduction-band bottom. That isn't among the levels above, since the state at a charge of 0 misses being stable by 0.02 eV where it comes nearest. In that state, with one unpaired electron and 38% of the atoms' spin on one Yb and one S, it has 2 S at 2.59 Å and 2 Se at 2.72 to 2.83 Å, where Cu had 2 S at 2.30 Å and 2 Se at 2.43 Å, and lies 0.4 Å off the site. Stiff modes rule the phonons' mean energy, and far softer ones the atoms' motion, so that Huang–Rhys factor can't be trusted. This isn't the light of a transition within Yb's own d or f shells, which wasn't calculated. In our tests in GaN, this method's emission peaks were 0.15 to 0.9 eV too low.", "Where Yb has a partly filled d or f shell, its levels are less sure, since r²SCAN misplaces such a shell. Spin–orbit coupling is left out, though it is strong in the f shell of Yb. Not every starting structure settled in the search for a distortion that traps an electron at a charge of +1, so a lower state at a charge of 0 may have been missed.", "Only the nearest neighbours are listed, so longer bonds may be left out. HSE06 often makes so wide a gap too narrow, by a few tenths of an eV or, in the widest, by over 2 eV, so levels may lie further from one edge or both than is given, and one just inside the true gap may be missed. The edges' error also passes into the formation energies of charged states, and of those with a shallow or localised carrier."]}, "run_times": {"this_property": ["Our DFT code, r²SCAN single point (8 atoms, 72 k-points): 6 s on 4 vCPUs (AMD EPYC 9R45).", "Our DFT code, HSE06 single point with band energies (8 atoms, 75 k-points, bands at 3 k-points): 55 s on 16 vCPUs (AMD EPYC).", "Our DFT code, r²SCAN single point with band energies (8 atoms, 128 k-points, bands at 4 k-points): 11 s on 4 vCPUs (AMD EPYC).", "Our DFT code, r²SCAN DFPT Γ-point phonons, permittivity and Born charges with their ground state (8 atoms, 96 k-points, further k-points of its own for the field's response): 32 s on 16 vCPUs (AMD EPYC).", "pydefect, finite-size charge corrections, 13 runs: 1 to 2 s each on 4 vCPUs (AMD EPYC), summing to 25 s.", "Its runs, timed or not, include those on the perfect crystal, and any on an element, but not those behind its hull of competing phases."]}}